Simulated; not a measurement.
{"formula": "LiAc2MnO6", "space_group": "Fm-3m", "property": "band gap", "method": {"name": "HSE06, without phonons or spin–orbit coupling", "program": "dft", "known_error": "In our tests HSE06 and r²SCAN disagreed on which magnets are half-metals, as on Co₂MnSi and Co₂FeSi, and we have no test of one spin's gap against measurement."}, "notes": ["HSE06 exaggerates a metal's splitting of the spins, and can make a half-metal of one that really has no such gap, or no moments.", "The calculation keeps the crystal's symmetry, so it could miss a gap that needs orbitals or charges to order, or atoms to pair.", "The remaining notes are on the crystal's structure and ground state.", "r²SCAN+U can choose the wrong magnetic order, or give one to a crystal that really has none."], "caution": "The crystal's structure or ground state is in some doubt; see the notes after the results.", "values": {"band_gap_eV": 0.0, "gap_of_one_spin_eV": 4.88, "sizes_of_the_largest_moments_within_atomic_spheres_μB": {"Mn": 2.66, "O": 0.18}}, "structure": {"cell": {"a": 7.811}, "sites": [["Li", "4a", 0, 0, 0], ["Mn", "4b", 0.5, 0.5, 0.5], ["Ac", "8c", 0.25, 0.25, 0.25], ["O", "24e", 0.2591, 0, 0]], "relaxed_in": "r²SCAN+U (U = 1.7 eV on Mn)", "starting_structure": "a calculated one from the Alexandria database"}, "ground_state": {"method": "r²SCAN+U", "program": "dft", "energy_above_hull_meV_per_atom": 48, "band_gap_eV": 0.0, "band_gap_with_spin_orbit_eV": 0.0, "magnetic_order": "ferromagnetic", "kind_of_order_is_decided_in_this_method": false}, "notes_on_the_results": {"notes": ["It is a half-metal in HSE06: the minority spin has a gap of 4.88 eV, with the Fermi level about 0.4 eV above the gap's lower edge.", "In r²SCAN+U it is a half-metal too.", "The remaining notes are on the crystal's structure and ground state.", "The crystal's relaxation began in space group C2/m with 10 atoms in the primitive cell, and ended within 0.03 Å of the higher symmetry of space group Fm-3m.", "The magnetic order is undecided, since the states that were compared may fill their orbitals differently.", "The crystal comes out as a metal with its U, which suits insulators: a U favours moments, and an order of charges or orbitals that would open a gap can be missed."]}, "run_times": {"this_property": ["HSE06 single point with band energies, 2 runs (10 atoms, 5×5×5 k-mesh, bands at 11 k-points, spin-polarised): 1.8 to 3.0 min each on 16 vCPUs (Intel Xeon).", "PBEsol+U single point, 6 runs (10 atoms, 3×3×3 k-mesh, spin-polarised): 5 to 14 s each on 4 vCPUs, summing to 56 s.", "PBEsol+U search for the lowest filling of the orbitals (10 atoms, 3×3×3 k-mesh, spin-polarised, light settings): 8 s on 4 vCPUs (Intel Xeon).", "Together these used 81 vCPU-minutes."]}}